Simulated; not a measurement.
{"title": "Diffusion of Ca through ZrC, by Zr vacancies", "series": ["Ca in conducting carbides, on a metal's site", "Guests in ZrC, on the Zr site"], "method": "Plane-wave PAW DFT in our DFT code, in a neutral periodic cell of the ideal crystal, of fixed size, at 0 K, with no zero-point energy or spin–orbit coupling. The learned potentials PET-MAD-S 1.6 and PET-OMat-S 1.0 proposed starting structures, and give none of the values. r²SCAN relaxed them with quicker settings: a 2×2×2 k-mesh, a smearing of 0.2 eV, coarser grids, larger cores for a host's late metals, and plane waves that fade out around 390 eV. r²SCAN's energies are single points at those structures, on a 5×5×5 mesh (interpolated from a coarser one) with that cutoff at 390 eV and a search for lower electronic and magnetic states, and are extrapolated from a smearing of 0.1 eV to none. PBEsol, RPBE and optB86b-vdW gave single points on the coarse mesh, with spin only where r²SCAN has moments and with those structures stretched to each one's own lattice, and take r²SCAN's correction for the mesh.", "search": "As the barrier was high, each potential led a search of its own. In the one that is kept, the potential found 98 forms and tried 256 paths between them. Over both, r²SCAN made 96 relaxations, screened the saddles that could matter by single points, and made 66 climbing-image elastic bands, from bent starts. No saddle's vibrations were calculated. The search allows one vacancy, within 6.0 Å of the guest, and at most one host atom on a wrong site, so it leaves out clusters of vacancies. This is diffusion through the perfect lattice, while in a real film grain boundaries are often much faster.", "definitions": "The migration barrier is the highest saddle of the lowest path found on which the guest can travel without end, over the defect's lowest form. The pair has to travel as a whole, so the vacancy must also get round the guest, or leave it and come back. A binding energy is positive where the two attract. The activation energies are the highest saddle over the lone guest on its site, with and without the cost of making the vacancy, and hold at low temperature while few guests are paired. But where a vacancy costs less than the binding energy, most guests on these sites are paired in equilibrium, so the one with equilibrium vacancies counts from the pair, and equals the migration barrier. Clusters aren't allowed for. A guest that prefers another sort of site has to pay that difference too. A removed host atom goes to a reservoir at either of two limits. Each is where the host meets that pure element (hexagonal close-packed Zr; diamond) or, if that comes first, where the other element's vacancies cost nothing. Each method has its own limits, which are named as in r²SCAN. These are outer bounds, which ignore antisites, the host's other compounds and any that the guest would form. A relaxation volume is by how much the defect would swell a free crystal, and directions are on the conventional cell's three axes.", "known_errors": "Against measurements, the main method's activation energies with equilibrium vacancies, taken at a pure element's chemical potential or midway between the two and not at these records' narrower limits, were 51% off on average (2.25 eV, and at worst 101% too high, for Mo in MoSi₂) for 10 cases in TiC, ZrC, NbC, NiAl, MoSi₂, TiSi₂, CoSi₂ and TiN, and 9 were too high. That misses our mark for the values. The other functionals erred alike. The cell's size and the search's limits explain a part. The rest, which wasn't tested, is probably that real samples are off stoichiometry, and diffuse by clusters of defects or along boundaries. So diffusion in a real film may be many decades faster. The barrier wasn't checked apart from the other terms. In tests, a final mesh 1.6 times as dense moved 9 barriers by 0.01 eV on average (0.4% of their size, and 0.03 eV at most), and 21 vacancies' formation energies by 0.03 eV on average (1.4% of their size, and 0.13 eV at most). Cells of twice the size moved 14 barriers by 0.09 eV on average (3.0% of their size, and 0.39 eV at most), and 12 vacancies' formation energies by 0.07 eV on average (2.3% of their size, and 0.29 eV at most). VASP in our DFT code's place moved 7 barriers by 0.01 eV on average (0.3% of their size, and 0.02 eV at most), and 4 vacancies' formation energies by 0.01 eV on average (0.3% of their size, and 0.02 eV at most). The search can miss a lower path or form. Of 53 routes that a test searched again, twice as hard and with other potentials, 4 ended with a saddle or a resting form over 0.1 eV lower, and 2 with one that much higher, by up to 23% of the barrier. Binding energies are less sure in proportion. The denser mesh moved 7 of them by 0.03 eV on average (9% of their size, and 0.06 eV at most), and the larger cells moved 10 by 0.04 eV (10%, and 0.14 eV at most).", "host": {"name": "ZrC", "structure": "rock salt", "space_group": "Fm-3m (225)", "r²SCAN lattice constants, Å": [4.712, 4.712, 4.712], "r²SCAN bulk modulus, GPa": 230, "supercell": "128 sites, at least 13.33 Å from their images", "formation energy, eV per atom": {"r²SCAN": -1.06, "PBEsol": -0.93, "RPBE": -0.92, "optB86b-vdW": -0.99}, "r²SCAN mean Bader charges, e": {"Zr": 2.0, "C": -2.0}, "r²SCAN chemical potentials, in eV from the pure elements'": {"Zr-rich (where C vacancies cost nothing)": {"Zr": -0.98, "C": -1.14}, "C-rich": {"Zr": -2.13, "C": 0.0}}}, "values": {"migration barrier, eV": {"r²SCAN": 3.95, "RPBE": 3.92, "optB86b-vdW": 3.67}, "vacancy's formation energy, eV": {"against pure Zr": {"r²SCAN": 8.07, "PBEsol": 7.75, "RPBE": 7.06, "optB86b-vdW": 8.17}, "Zr-rich (where C vacancies cost nothing)": {"r²SCAN": 7.08, "PBEsol": 6.85, "RPBE": 6.09, "optB86b-vdW": 7.38}, "C-rich": {"r²SCAN": 5.94, "PBEsol": 5.88, "RPBE": 5.21, "optB86b-vdW": 6.19}}, "activation energy with equilibrium vacancies, eV": {"Zr-rich (where C vacancies cost nothing)": {"r²SCAN": 9.57, "PBEsol": 9.36, "RPBE": 8.66, "optB86b-vdW": 9.73}, "C-rich": {"r²SCAN": 8.42, "PBEsol": 8.39, "RPBE": 7.78, "optB86b-vdW": 8.54}}, "the lone vacancy": "It rebuilds itself, which gains 1.78 eV in r²SCAN with the quicker settings. Empty or shared sites: Zr, C, C. An atom of C lies off the sites, 1.35 Å from an atom of C. An atom of C lies off the sites, 1.35 Å from an atom of C.", "binding energy of the lowest pair, eV": {"r²SCAN": 1.47, "PBEsol": 1.34, "RPBE": 1.35, "optB86b-vdW": 1.32}, "activation energy at a fixed concentration of vacancies, eV": {"r²SCAN": 2.48, "RPBE": 2.57}, "the path's highest hop that moves the guest": {"in which": "the guest moves 2.73 Å", "its top over the lowest pair, eV": {"r²SCAN": 2.72, "RPBE": 2.77, "optB86b-vdW": 2.59}}, "directions": "That barrier is for travel in all three dimensions."}, "the lowest form, in r²SCAN": {"form": "The guest is on a site of Zr, 0.12 Å from its centre. Empty or shared sites: C (2.3 Å from the guest), Zr (3.2 Å from the guest), C (5.2 Å from the guest). An atom of C (2.9 Å from the guest) lies off the sites, 1.33 Å from an atom of C. An atom of C (4.0 Å from the guest) lies off the sites, 1.35 Å from an atom of C.", "guest's nearest atoms' distances, Å": {"C": [2.45, 2.45, 2.47, 2.49, 2.52, 2.9]}, "guest's Bader charge, e": 1.33, "guest's Bader volume, Å³": 11.8, "guest's moment, μB": 0.08, "relaxation volume, Å³": 7.6}, "the highest saddle, in r²SCAN": {"on a hop in which": "an atom of C moves 1.75 Å", "that atom's nearest atoms' distances, Å": {"C": [1.42, 1.49]}, "guest's nearest atoms' distances, Å": {"C": [2.21, 2.39, 2.42, 2.45, 2.59], "Zr": [2.81]}, "guest's Bader charge, e": 1.24, "guest's Bader volume, Å³": 12.6, "guest's moment, μB": 0.1, "relaxation volume, Å³": 7.5}, "path": {"about": "Energies here are r²SCAN's with the quicker settings, over form A, which is the lowest with the final ones. These hops can be repeated without end, and each round advances the guest by 1.67 Å along [1 0 -1] on average.", "forms": {"A": {"energy, eV": 0.0, "form": "The guest is on a site of Zr, 0.12 Å from its centre. Empty or shared sites: C (2.3 Å from the guest), Zr (3.2 Å from the guest), C (5.2 Å from the guest). An atom of C (2.9 Å from the guest) lies off the sites, 1.33 Å from an atom of C. An atom of C (4.0 Å from the guest) lies off the sites, 1.35 Å from an atom of C."}, "B": {"energy, eV": 0.18, "form": "The guest is on a site of Zr, 0.12 Å from its centre. Empty or shared sites: C (2.2 Å from the guest), Zr (3.2 Å from the guest), C (5.2 Å from the guest). An atom of C (3.0 Å from the guest) lies off the sites, 1.46 Å from an atom of C. An atom of C (3.7 Å from the guest) lies off the sites, 1.5 Å from an atom of C."}, "C": {"energy, eV": 0.35, "form": "The guest is on a site of Zr, 0.21 Å from its centre. Empty or shared sites: C (2.2 Å from the guest), C (2.2 Å from the guest), Zr (3.1 Å from the guest), C (5.1 Å from the guest). An atom of C (3.0 Å from the guest) lies off the sites, 1.36 Å from an atom of C. An atom of C (3.0 Å from the guest) lies off the sites, 1.38 Å from an atom of C. An atom of C (3.2 Å from the guest) lies off the sites, 1.32 Å from an atom of C."}, "D": {"energy, eV": 0.86, "form": "The guest is on a site of Zr, 0.21 Å from its centre. Empty or shared sites: C (2.2 Å from the guest), C (2.2 Å from the guest), Zr (3.1 Å from the guest), C (5.1 Å from the guest), C (5.1 Å from the guest). An atom of C (3.1 Å from the guest) lies off the sites, 1.43 Å from an atom of C. An atom of C (3.1 Å from the guest) lies off the sites, 1.52 Å from an atom of C. An atom of C (3.1 Å from the guest) lies off the sites, 1.52 Å from an atom of C. An atom of C (3.1 Å from the guest) lies off the sites, 1.43 Å from an atom of C."}, "E": {"energy, eV": 0.58, "form": "The guest is on a site of Zr, 0.11 Å from its centre. Empty or shared sites: C (2.2 Å from the guest), Zr (3.2 Å from the guest), C (5.2 Å from the guest). An atom of C (2.9 Å from the guest) lies off the sites, 1.33 Å from an atom of C. An atom of C (3.7 Å from the guest) lies off the sites, 1.48 Å from an atom of C."}, "F": {"energy, eV": 0.29, "form": "The guest is on a site of Zr, 0.15 Å from its centre. Empty or shared sites: C (2.2 Å from the guest), Zr (3.2 Å from the guest). An atom of C (3.5 Å from the guest) lies off the sites, 1.33 Å from an atom of C."}, "G": {"energy, eV": 2.52, "form": "The guest is on a site of Zr, 0.17 Å from its centre. Empty or shared sites: C (2.2 Å from the guest), Zr (3.2 Å from the guest), C (3.9 Å from the guest). An atom of C (3.3 Å from the guest) lies off the sites, 1.39 Å from an atom of C. An atom of C (3.5 Å from the guest) lies off the sites, 1.33 Å from an atom of C."}, "H": {"energy, eV": 2.58, "form": "The guest is on a site of Zr, 0.14 Å from its centre. Empty or shared sites: C (2.2 Å from the guest), Zr (3.2 Å from the guest), C (4.0 Å from the guest). An atom of C (3.6 Å from the guest) lies off the sites, 1.33 Å from an atom of C. An atom of C (3.7 Å from the guest) lies off the sites, 1.5 Å from an atom of C."}, "I": {"energy, eV": 2.56, "form": "The guest lies off the sites, 0.78 Å from the nearest. Empty or shared sites: Zr (0.8 Å from the guest), C (1.6 Å from the guest), Zr (2.9 Å from the guest). An atom of C (2.2 Å from the guest) lies off the sites, 1.34 Å from an atom of C."}, "J": {"energy, eV": 3.53, "form": "The guest is on a site of Zr, 0.44 Å from its centre. Empty or shared sites: C (2.4 Å from the guest), Zr (3.6 Å from the guest). An atom of C (2.1 Å from the guest) lies off the sites, 1.32 Å from an atom of C."}, "K": {"energy, eV": 0.35, "form": "The guest is on a site of Zr, 0.09 Å from its centre. Empty or shared sites: C (2.3 Å from the guest), Zr (3.3 Å from the guest). An atom of C (2.8 Å from the guest) lies off the sites, 1.33 Å from an atom of C."}, "L": {"energy, eV": 0.91, "form": "The guest is on a site of Zr, 0.15 Å from its centre. Empty or shared sites: C (2.2 Å from the guest), Zr (3.2 Å from the guest). An atom of C (3.4 Å from the guest) lies off the sites, 1.48 Å from an atom of C."}}, "hops": [{"from": "A", "to": "B", "in which": "an atom of C moves 0.49 Å and an atom of C moves 0.48 Å", "top, eV": 0.37}, {"from": "B", "to": "C", "in which": "an atom of C moves 1.24 Å and an atom of C moves 1.11 Å", "top, eV": 1.71}, {"from": "C", "to": "D", "in which": "an atom of C moves 2.06 Å", "top, eV": 1.38}, {"from": "D", "to": "C", "in which": "an atom of C moves 2.06 Å", "top, eV": 1.38}, {"from": "C", "to": "B", "in which": "an atom of C moves 1.24 Å and an atom of C moves 1.11 Å", "top, eV": 1.71}, {"from": "B", "to": "A", "in which": "an atom of C moves 0.49 Å and an atom of C moves 0.48 Å", "top, eV": 0.37}, {"from": "A", "to": "E", "in which": "an atom of C moves 1.66 Å", "top, eV": 0.97}, {"from": "E", "to": "F", "in which": "an atom of C moves 2.21 Å", "top, eV": 2.01}, {"from": "F", "to": "G", "in which": "an atom of C moves 1.73 Å", "top, eV": 3.62}, {"from": "G", "to": "H", "in which": "an atom of C moves 0.63 Å", "top, eV": 2.79}, {"from": "H", "to": "H", "in which": "an atom of Zr moves 3.45 Å", "top, eV": 3.75}, {"from": "H", "to": "G", "in which": "an atom of C moves 0.63 Å", "top, eV": 2.79}, {"from": "G", "to": "F", "in which": "an atom of C moves 1.73 Å", "top, eV": 3.62}, {"from": "F", "to": "I", "in which": "the guest moves 2.73 Å", "top, eV": 2.79}, {"from": "I", "to": "J", "in which": "an atom of C moves 1.75 Å", "top, eV": 4.0}, {"from": "J", "to": "K", "in which": "an atom of C moves 1.75 Å", "top, eV": 3.8}, {"from": "K", "to": "L", "in which": "an atom of C moves 0.74 Å", "top, eV": 1.08}, {"from": "L", "to": "F", "in which": "an atom of C moves 0.71 Å and an atom of C moves 0.64 Å", "top, eV": 1.03}, {"from": "F", "to": "E", "in which": "an atom of C moves 2.21 Å", "top, eV": 2.01}, {"from": "E", "to": "A", "in which": "an atom of C moves 1.66 Å", "top, eV": 0.97}]}, "run_times": ["r²SCAN relaxation of the perfect supercell, in our DFT code (128 atoms): 56 s on 16 vCPUs (AMD EPYC).", "r²SCAN single points at the full cutoff, on the fine mesh with a search for lower electronic states, and on the coarse mesh, in our DFT code (128 atoms): 667 s on 16 vCPUs (AMD EPYC).", "single points in PBEsol, RPBE, optB86b-vdW, in our DFT code (128 atoms): 83 s on 8 vCPUs (AMD EPYC).", "relaxations of a reference crystal or molecule in each functional, in our DFT code, 8 runs (2 to 8 atoms): 4 to 15 s each on 8 vCPUs (AMD EPYC, Intel Xeon 6975P-C).", "a search for forms and paths with the learned potential PET-OMat-S 1.0, which only proposes structures (127 atoms): 3,036 s on 8 vCPUs (Intel Xeon).", "a stretch of the search for the lowest path, which is many r²SCAN relaxations and elastic bands, in our DFT code, 2 runs (127 atoms): 519 to 1,482 s each on one H100.", "a search for forms and paths with the learned potential PET-MAD-S 1.6, which only proposes structures (127 atoms): 13,176 s on 8 vCPUs (AMD EPYC 9755).", "r²SCAN single points at the full cutoff, on the fine mesh with a search for lower electronic states, and on the coarse mesh, in our DFT code, 7 runs (127 to 128 atoms): 26 to 71 s each on one H100.", "single points in PBEsol, RPBE, optB86b-vdW, in our DFT code, 3 runs (127 to 128 atoms): 9 to 88 s each on one H100.", "a search for single sites' forms with the learned potential PET-OMat-S 1.0, which only proposes structures, 2 runs (127 to 128 atoms): 56 to 346 s each on 4 vCPUs (AMD EPYC, Intel Xeon).", "r²SCAN relaxations of one site, in our DFT code, 2 runs (127 to 128 atoms): 66 to 669 s each on 8 vCPUs (AMD EPYC, AMD EPYC 9755)."]}